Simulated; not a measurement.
{"formula": "Ho3Pt4", "space_group": "R-3", "property": "relaxed structure and formation energy", "method": {"name": "r²SCAN", "program": "our DFT code", "known_error": "On compounds of trivalent lanthanides with 4f in the core in our tests, it missed measured volumes by 1.5% and five formation enthalpies by 0.1 eV per atom on average. Its competing phases and elements may have used one too. Put on one zero, their energies agreed within 0.13 meV per atom in nine of ten, but about one magnetic run in fifty ended in another state."}, "notes": ["A learned potential took the relaxation's first steps, and DFT finished it. No distortion of lower symmetry was looked for, except any that an order of spins or orbitals brings, so the crystal may be unstable against one.", "The values with spin–orbit coupling rest on a further run, with no atom moved. All the others leave it out. In our tests on six compounds, our DFT code and VASP differed by 0.01 eV per atom on average in the coupling's effect on the formation energy. The coupling's change in the states at the Fermi level is from a coarse mesh of k-points, which in our tests left it up to 0.06 per eV per atom off.", "The hull is built from a list of measured and predicted phases of these elements, in the same method. Most of those were relaxed by a learned potential and then loosely by DFT, which in a few left the potential's cell as it was.", "The states at the Fermi level are averaged over about 0.1 eV.", "A label such as Pt1 counts that element's sites, in the structure's order.", "The formation energy is relative to hcp Ho (taken without spin, though weak 5d moments would lower it by about 20 meV per atom) and fcc Pt.", "Our list of phases has no other structure of this formula, so none was compared.", "Ho is calculated as trivalent, with its 4f electrons held in the core, so their moment and levels are left out. Its PAW file is pslibrary's, regenerated with an added f projector that was set by agreement with VASP.", "Holding 4f in the core leaves false steps in formation energy from one lanthanide to the next. The energy above the hull mostly cancels these steps. A frozen 4f shell overstates the lanthanides' contraction. In our r²SCAN tests against measured cells, insulators' volumes were typically 2% too large with Pr or Nd and 1 to 2% too small with Dy to Tm, against 0.5% too large with Y, La or Lu.", "Its values with spin–orbit coupling are our DFT code's without it, plus the changes that VASP finds in r²SCAN, since our DFT code can't add it with our PAW files that hold 4f electrons in the core."], "structure": {"cell": {"a": 13.073, "c": 5.674}, "sites": [["Ho", "18f", 0.0421, 0.2099, 0.2379], ["Pt", "3a", 0, 0, 0], ["Pt", "3b", 0, 0, 0.5], ["Pt", "18f", 0.0531, 0.2722, 0.7202]], "relaxed_in": "r²SCAN", "before_relaxation": {"source": "a calculated one from the Materials Project", "space_group": "R-3", "cell": {"a": 13.09, "c": 5.685}, "sites": [["Ho", "18f", 0.042, 0.2098, 0.2374], ["Pt", "3a", 0, 0, 0], ["Pt", "3b", 0, 0, 0.5], ["Pt", "18f", 0.0533, 0.2724, 0.7192]]}}, "values": {"formation_energy_eV_per_atom": -1.369, "energy_above_hull_meV_per_atom": 0, "band_gap_eV": 0.0, "states_at_fermi_level_per_eV_per_atom": 0.33, "unenhanced_sommerfeld_coefficient_mJ_per_K2_per_mol_of_atoms": 0.77, "density_g_per_cm3": 15.13, "volume_Å3_per_atom": 20.0, "magnetic_order_without_4f_moments": "none", "formation_energy_with_spin_orbit_eV_per_atom": -1.34, "band_gap_with_spin_orbit_eV": 0.0, "states_at_fermi_level_with_spin_orbit_per_eV_per_atom": 0.35, "dimensions_of_bonding": 3, "is_polar": false, "nearest_neighbours_Å": {"Ho–Pt": 2.83, "Pt–Pt": 2.84}, "neighbours": {"Ho": "9 Pt at 2.83 to 3.28 Å and 3 Ho (1 at 3.42 and 2 at 3.69 Å)", "Pt1": "2 Pt at 2.84 Å and 6 Ho at 2.85 Å", "Pt2": "8 Pt (2 at 2.84 and 6 at 3.50 Å) and 6 Ho at 2.92 Å", "Pt3": "7 Ho at 2.83 to 3.28 Å and 4 Pt (1 at 2.88, 2 at 2.93 and 1 at 3.50 Å)"}, "lowest_mixture_of_other_formulas": [{"formula": "HoPt", "space_group": "Pnma", "share_of_atoms": 0.571, "formation_energy_eV_per_atom": -1.426, "structure_is_from": "the Materials Project"}, {"formula": "HoPt2", "space_group": "Cmcm", "share_of_atoms": 0.429, "formation_energy_eV_per_atom": -1.272, "structure_is_by_analogy": true}], "energy_above_that_mixture_meV_per_atom": -9}, "notes_on_the_results": {"notes": ["The HoPt₂ in the mixture lies 61 meV per atom below a measured form, which is in space group Fd-3m (COD 1537883).", "The relaxed crystal is itself among the listed phases, one from the Materials Project, and the Materials Project or the COD lists a sample in its space group.", "No lower state came from starting with parallel spins."]}, "run_times": {"relaxation_and_ground_state": ["The learned potential PET-OMat, first guess at the structure, which DFT may not use (14 atoms): 12 s on 4 vCPUs (AMD EPYC).", "Our DFT code, r²SCAN single point, 2 runs (14 atoms): 16 s (135 k-points, light settings) and 21 s (36 k-points, spin-polarised) on 4 vCPUs (AMD EPYC).", "Our DFT code, r²SCAN single point, 3 runs (14 atoms): from 8 s to 17 s (both of those: 135 k-points, spin-polarised, light settings) on 16 vCPUs (AMD EPYC), summing to 42 s.", "Our DFT code, r²SCAN relaxation (14 atoms, 135 k-points, 5 steps): 28 s on 16 vCPUs (AMD EPYC).", "Our DFT code, r²SCAN single point with band energies (14 atoms, 175 k-points, bands at 154 k-points): 23 s on 16 vCPUs (AMD EPYC)."]}}